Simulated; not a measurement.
{"formula": "NaMgTiCl6", "space_group": "C2/c", "property": "magnetic ground state among collinear orders", "method": {"name": "r²SCAN+U (U = 1.4 eV on Ti)", "program": "dft", "known_error": "On oxides and halides with a U in our tests, it told rightly whether a magnet has a net moment or is an antiferromagnet in 158 of 184, missed measured ordered moments by 0.3 μB on average, and gave an order to 10 of 11 that really have none. Its competing phases and elements may have used any of our builds. Put on one zero, their energies agreed within 0.13 meV per atom in nine of ten, but about one magnetic run in fifty ended in another state."}, "notes": ["The moments are spins alone, and a site's is that within a sphere whose radius is about 0.4 of its atom's shortest bond.", "The crystal's structure is within 0.1 Å of space group P-31c.", "In our tests on five chlorides and bromides, the gap in r²SCAN with a U was up to 1.5 eV too narrow.", "A U can give moments to a compound with one d electron that really has none, as it does the metal SrVO₃, and VO₂, whose ions really pair.", "With a U, an order of the d orbitals can distort a crystal far more than it really does."], "caution": "Some of these results are doubtful; see the notes after them.", "values": {"magnetic_order": "ferromagnetic", "kind_of_order_is_decided_in_this_method": false, "net_moment_μB_per_formula_unit": 1.0, "magnetisation_T": 0.054, "site_moments_μB": {"Ti": 0.84}, "list_of_orders": [{"order": "spins opposed in half of the Ti–Ti pairs at 6.34 Å, 3/4 at 7.13 Å and none at 7.16 Å", "energy_meV_per_magnetic_atom": -0.1}, {"order": "spins opposed in half of the Ti–Ti pairs at 6.34 Å, 1/4 at 7.13 Å and half at 7.16 Å", "energy_meV_per_magnetic_atom": -0.1}, {"order": "spins opposed in half of the Ti–Ti pairs at 6.34 Å, 1/4 at 7.13 Å and all at 7.16 Å", "energy_meV_per_magnetic_atom": 0.0}, {"order": "spins opposed in half of the Ti–Ti pairs at 6.34 Å, 3/4 at 7.13 Å and half at 7.16 Å", "energy_meV_per_magnetic_atom": 0.0}, {"order": "parallel spins", "energy_meV_per_magnetic_atom": 0}, {"order": "spins opposed in all of the Ti–Ti pairs at 6.34 Å, half at 7.13 Å and none at 7.16 Å", "energy_meV_per_magnetic_atom": 0.5}]}, "structure": {"cell": {"a": 6.39, "b": 10.941, "c": 12.253, "beta": 90.3}, "sites": [["Na", "4a", 0, 0, 0], ["Mg", "4e", 0, 0.3319, 0.25], ["Ti", "4e", 0, 0.6675, 0.25], ["Cl", "8f", 0.1407, 0.4971, 0.8642], ["Cl", "8f", 0.1755, 0.1832, 0.8643], ["Cl", "8f", 0.1838, 0.1764, 0.3634]], "relaxed_in": "r²SCAN+U (U = 1.4 eV on Ti)", "starting_structure": "a calculated one from the Alexandria database"}, "ground_state": {"method": "r²SCAN+U", "program": "dft", "energy_above_hull_meV_per_atom": 0}, "notes_on_the_results": {"notes": ["By their coarse meshes of k-points, the list's energies can be several meV off.", "The lowest orders that were compared lie within 1 meV per magnetic atom of each other, so in this method the crystal would order only below about 10 K, if at all, unless other pairs of spins couple more strongly.", "The crystal's relaxation began in space group P-31c with 18 atoms in the primitive cell, and didn't keep that symmetry.", "The magnetic order is undecided, since the lowest states are too close to rank with confidence. One of them has opposed spins and no net moment, and the values are for another.", "This is the lowest state found from 11 collinear starts. The list's distances and energies, per Ti, are from rougher runs with fewer k-points, on the structure relaxed from parallel spins. The differences below zero are too small for those runs to tell, and the lowest had no final run. In the rougher runs, an opposed order at 0.0 meV per Ti has a gap in r²SCAN+U that is 0.16 eV wider than parallel spins'. The list leaves out further states, from 0.0 up.", "The electrons with a U may settle in several states, and this is the lowest that a search found in this cell. The orbitals with a U have less symmetry than the starting structure, and the atoms were free to follow. A run that starts from free atoms' orbitals, with high parallel spins, ends instead in a metal. That lies 47 meV per atom above the lowest state that a search of the orbitals finds, with both on a starting guess that a learned potential had relaxed and DFT hadn't."]}}